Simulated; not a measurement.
{"material": "amorphous SiO₂/largely crystalline HfO₂ with an oxide layer of 50% Ge and 50% Mo", "family": "dipole layers between amorphous silica and largely crystalline hafnia", "design": {"dopant": "Mo", "codopant": "Ge", "share": 50}, "added_cations_1e14_per_cm2": {"Ge": 3.63, "Mo": 3.63}, "method": "Learned potentials made this structure. NEP89 quenched the two films, and PET-MAD relaxed them, and then, with every mass set to 25 u, melted the middle of the stack at 5000 K, held it at 3200 K for 4.5 ps, cooled it to 1400 K in 9 ps and then to 100 K, and relaxed it. r²SCAN at 500 eV (PAW, Γ point, dipole correction) then relaxed it for up to 12 steps, towards 0.12 eV/Å. Atoms tagged 0 stayed where the potentials put them, and those tagged 2 moved as one body. The undoped stacks' and crystalline oxides' values were calculated beforehand in the DFT code, with the same PAW files. A threshold shift is the vacuum step of a blank, which is the same stack with a layer of HfO₂, less this stack's.", "check_against_measurements": "This method missed its check: for six elements, differences between mean shifts were 0.32 V off, where 0.25 was allowed and predicting no change gives 0.44. That supports a large change's direction, and not its size. The other quantities are unchecked. No measured shift was compared for Ge. No measured shift was compared for Mo.", "limits": "There is no silicon channel, gate metal or fixed charge, and the layer was put at the interface by hand. The potentials have no explicit long-range electrostatics. PET-MAD's energies favour large dipoles more than r²SCAN's do, so it probably exaggerates differences between layers. The slab's free faces can set its gap. The melt's height is fixed by an assumed volume for each oxide, which the added thickness mostly repeats.", "note": "This is one small glass. Its step scatters from glass to glass by 0.6 to 1.2 V, depending on the layer, so only the mean of many is a prediction. A state's shares are as the DFT code divides it among the atoms, and another division would give other shares.", "zero_of_the_shifts": "The blank only adds HfO₂ to HfO₂, which should shift nothing, yet its vacuum step lies 0.26 ± 0.05 V from that of the stack with no layer, for an unknown cause. So the zero of these shifts is unsure by about that much, and those from the blank were mostly more negative than the measured ones.", "threshold_shift_of_all_cells_V": {"mean": -0.362, "standard_error": 0.067, "cells": 127, "mean_from_the_stack_with_no_layer": -0.097}, "r2SCAN": {"vacuum_step_hafnia_less_silica_eV": -0.392, "slab_gap_eV": 1.757, "highest_filled_state_shares": {"O": 0.96, "Si": 0.0, "Hf": 0.04, "Mo": 0.0, "Ge": 0.0}, "lowest_empty_state_shares": {"O": 0.38, "Si": 0.02, "Hf": 0.02, "Mo": 0.58, "Ge": 0.0}, "threshold_shift_V": -0.584, "largest_force_left_eV_per_angstrom": 0.094, "dopants": {"Ge": {"effective_coordination_number": 3.97, "oxygen_bond_angstrom": 1.752, "share_of_its_oxygens_on_Si": 0.2, "share_of_its_oxygens_on_Hf": 0.67}, "Mo": {"effective_coordination_number": 4.01, "oxygen_bond_angstrom": 1.784, "share_of_its_oxygens_on_Si": 0.25, "share_of_its_oxygens_on_Hf": 0.44}}, "Si_O_Si_bridges": 44, "oxygens_on_one_Si": 8, "O_O_bonds": 0}, "structure_from_the_learned_potentials": {"cell_angstrom": [10.5, 10.5, 30.0], "elements": "O O O O O O Si O Si Si Si O O O O O Si Si Si O O O O O O Si Si Si O O O Si O O O O Si O O O O Si O O O O Si Si O O Si Si O O Si O O O O O Si Si Si Si O O O Si O O O Si O O Hf O O Hf O Hf O O O Hf O Hf O O O O Hf O Hf Hf Hf Hf O O O O O O Hf O O O Hf O Hf O O O O Hf O O Hf Hf O O O Hf O O Hf O Hf O O O Hf Hf O O O Hf Hf O O O O Hf O O O O Mo O O O O O O O O O O O O Mo Mo O Mo O O O O Ge Ge Ge O Ge", "tags": "1011100110110100010100100110001000010111100100001000111100111110010101012111221222212211122121112112112221111211222212122112211221112212211122211111111111111111111111111111", "positions_angstrom": [[7.852, 2.506, 9.861], [5.072, 6.774, 6.435], [5.898, 4.325, 9.37], [7.721, 4.433, 11.373], [0.273, 8.229, 11.67], [7.881, 7.636, 6.098], [1.552, 8.604, 6.44], [2.918, 8.566, 10.734], [4.334, 4.774, 9.552], [4.148, 9.952, 6.273], [10.087, 1.37, 12.409], [3.848, 5.18, 13.436], [2.979, 3.093, 6.342], [3.376, 4.225, 15.796], [3.766, 5.393, 8.165], [9.77, 1.144, 8.53], [4.413, 2.364, 6.574], [4.363, 8.834, 11.51], [8.202, 1.289, 8.934], [4.342, 5.837, 10.771], [1.189, 4.68, 7.924], [5.832, 3.13, 6.266], [1.176, 0.989, 12.29], [2.469, 7.542, 7.305], [9.342, 5.638, 5.377], [1.604, 7.563, 10.987], [4.112, 2.302, 11.101], [9.357, 4.074, 5.824], [6.7, 7.83, 8.29], [0.802, 9.751, 7.304], [1.176, 6.718, 9.675], [0.252, 5.694, 8.785], [4.373, 0.968, 5.726], [9.897, 6.681, 7.785], [2.63, 5.498, 5.842], [8.449, 8.42, 10.345], [3.447, 0.871, 8.727], [5.688, 2.615, 11.324], [0.348, 9.777, 9.792], [3.492, 3.517, 10.188], [9.922, 5.31, 12.394], [7.42, 2.819, 6.546], [1.883, 1.278, 8.544], [3.45, 2.112, 12.549], [0.444, 3.66, 5.736], [4.423, 2.023, 8.162], [1.805, 4.212, 6.467], [0.62, 0.262, 8.543], [9.187, 1.322, 21.272], [3.784, 10.035, 7.866], [9.432, 7.019, 6.244], [6.34, 7.835, 6.712], [4.162, 10.096, 12.56], [9.876, 4.803, 9.828], [7.033, 8.855, 9.599], [2.17, 6.532, 12.11], [8.34, 2.939, 5.138], [7.462, 1.465, 7.479], [4.575, 7.6, 12.563], [3.831, 0.885, 10.297], [2.746, 5.206, 14.643], [9.351, 4.299, 11.279], [3.767, 6.234, 12.226], [3.541, 6.37, 6.89], [8.438, 3.956, 7.222], [7.428, 10.414, 9.343], [2.795, 9.296, 5.568], [6.747, 3.501, 10.484], [5.598, 9.187, 6.148], [9.314, 0.08, 11.748], [0.24, 7.899, 5.701], [9.766, 9.242, 10.896], [7.823, 3.043, 22.844], [9.803, 10.02, 19.159], [2.586, 6.441, 20.753], [9.774, 9.246, 14.851], [7.822, 10.044, 22.845], [3.984, 1.29, 23.342], [8.813, 4.897, 21.133], [1.319, 6.538, 24.437], [7.867, 1.292, 24.802], [10.351, 6.54, 23.043], [10.35, 3.04, 23.045], [7.866, 2.787, 20.714], [2.614, 4.789, 24.813], [1.319, 3.038, 24.437], [9.039, 8.374, 21.238], [3.785, 1.546, 21.133], [6.59, 1.063, 21.327], [7.866, 4.791, 24.8], [6.574, 3.038, 24.431], [3.798, 8.049, 21.215], [9.236, 4.79, 23.329], [2.371, 2.879, 20.48], [4.833, 4.756, 19.308], [8.072, 10.124, 20.684], [0.173, 1.289, 24.857], [9.368, 3.232, 19.311], [5.196, 6.532, 15.441], [5.427, 1.288, 24.862], [3.736, 4.71, 21.136], [3.784, 6.508, 19.123], [1.32, 10.038, 24.437], [0.172, 4.79, 24.859], [2.573, 6.542, 22.855], [3.356, 3.336, 18.902], [10.152, 5.105, 19.596], [0.874, 7.048, 19.806], [2.192, 1.203, 17.207], [10.349, 10.039, 23.046], [8.085, 6.891, 16.171], [1.305, 1.612, 19.024], [5.097, 10.039, 23.05], [6.573, 6.538, 24.43], [2.614, 1.292, 24.814], [5.426, 8.288, 24.862], [1.293, 8.33, 15.359], [9.237, 1.289, 23.33], [5.942, 3.003, 19.877], [2.572, 3.044, 22.854], [7.824, 6.543, 22.844], [7.67, 6.883, 20.735], [5.011, 0.101, 19.12], [2.614, 8.291, 24.811], [3.986, 8.289, 23.34], [6.602, 8.599, 20.316], [0.827, 8.807, 18.745], [5.426, 4.789, 24.862], [7.866, 8.29, 24.799], [4.195, 1.696, 16.896], [4.581, 8.66, 19.451], [9.61, 1.454, 18.393], [0.172, 8.288, 24.859], [5.097, 3.039, 23.05], [2.348, 6.651, 15.223], [6.574, 10.038, 24.432], [9.237, 8.289, 23.329], [8.17, 7.644, 13.12], [7.832, 1.15, 19.191], [8.762, 6.652, 18.972], [5.098, 6.538, 23.048], [3.984, 4.788, 23.341], [2.572, 10.045, 22.855], [6.288, 5.641, 20.229], [6.791, 8.947, 15.124], [9.309, 4.082, 14.967], [5.257, 8.146, 15.926], [10.266, 5.088, 17.558], [1.377, 9.923, 16.847], [5.878, 2.94, 14.958], [1.393, 4.443, 14.178], [8.749, 1.712, 16.621], [0.751, 2.278, 16.438], [10.247, 6.839, 14.712], [2.689, 9.221, 19.022], [5.69, 4.268, 17.446], [9.739, 1.5, 13.974], [0.145, 7.783, 17.128], [5.525, 8.126, 17.687], [8.445, 8.11, 14.705], [2.664, 0.492, 13.28], [1.266, 4.588, 20.598], [4.856, 3.246, 16.249], [3.686, 8.883, 15.684], [9.841, 2.77, 11.633], [5.676, 8.887, 10.538], [2.704, 1.104, 14.884], [10.33, 5.2, 14.067], [9.379, 6.537, 17.273], [5.282, 1.379, 20.216], [1.861, 9.399, 13.745], [9.769, 2.452, 15.439]]}, "structure_after_r2SCAN": {"cell_angstrom": [10.5, 10.5, 30.0], "elements": "O O O O O O Si O Si Si Si O O O O O Si Si Si O O O O O O Si Si Si O O O Si O O O O Si O O O O Si O O O O Si Si O O Si Si O O Si O O O O O Si Si Si Si O O O Si O O O Si O O Hf O O Hf O Hf O O O Hf O Hf O O O O Hf O Hf Hf Hf Hf O O O O O O Hf O O O Hf O Hf O O O O Hf O O Hf Hf O O O Hf O O Hf O Hf O O O Hf Hf O O O Hf Hf O O O O Hf O O O O Mo O O O O O O O O O O O O Mo Mo O Mo O O O O Ge Ge Ge O Ge", "tags": "1011100110110100010100100110001000010111100100001000111100111110010101012111221222212211122121112112112221111211222212122112211221112212211122211111111111111111111111111111", "positions_angstrom": [[7.867, 2.505, 9.855], [5.072, 6.774, 6.435], [5.943, 4.329, 9.376], [7.798, 4.395, 11.399], [0.316, 8.186, 11.65], [7.881, 7.636, 6.098], [1.552, 8.604, 6.44], [2.955, 8.534, 10.743], [4.374, 4.778, 9.541], [4.148, 9.952, 6.273], [10.192, 1.287, 12.395], [4.003, 5.079, 13.32], [2.979, 3.093, 6.342], [3.685, 4.027, 15.689], [3.766, 5.393, 8.165], [9.77, 1.144, 8.53], [4.413, 2.364, 6.574], [4.409, 8.799, 11.508], [8.202, 1.289, 8.934], [4.394, 5.886, 10.71], [1.189, 4.68, 7.924], [5.832, 3.13, 6.266], [1.261, 0.857, 12.194], [2.469, 7.542, 7.305], [9.342, 5.638, 5.377], [1.65, 7.518, 10.99], [4.14, 2.303, 11.111], [9.357, 4.074, 5.824], [6.7, 7.83, 8.29], [0.802, 9.751, 7.304], [1.201, 6.699, 9.666], [0.252, 5.694, 8.785], [4.373, 0.968, 5.726], [9.897, 6.681, 7.785], [2.63, 5.498, 5.842], [8.479, 8.4, 10.331], [3.447, 0.871, 8.727], [5.719, 2.618, 11.324], [0.364, 9.764, 9.783], [3.534, 3.535, 10.206], [10.069, 5.162, 12.427], [7.42, 2.819, 6.546], [1.883, 1.278, 8.544], [3.489, 2.078, 12.555], [0.444, 3.66, 5.736], [4.423, 2.023, 8.162], [1.805, 4.212, 6.467], [0.62, 0.262, 8.543], [9.568, 1.036, 21.22], [3.784, 10.035, 7.866], [9.432, 7.019, 6.244], [6.34, 7.835, 6.712], [4.271, 10.083, 12.52], [9.91, 4.78, 9.838], [7.062, 8.842, 9.599], [2.232, 6.475, 12.095], [8.34, 2.939, 5.138], [7.462, 1.465, 7.479], [4.619, 7.569, 12.562], [3.847, 0.896, 10.288], [2.993, 5.033, 14.604], [9.428, 4.224, 11.292], [3.837, 6.2, 12.191], [3.541, 6.37, 6.89], [8.438, 3.956, 7.222], [7.442, 10.405, 9.342], [2.795, 9.296, 5.568], [6.788, 3.508, 10.504], [5.598, 9.187, 6.148], [9.352, 0.019, 11.772], [0.24, 7.899, 5.701], [9.803, 9.205, 10.894], [8.219, 2.742, 22.795], [10.158, 9.758, 19.118], [2.969, 6.129, 20.709], [10.047, 9.073, 14.875], [8.219, 9.744, 22.796], [4.38, 0.989, 23.292], [9.211, 4.613, 21.082], [1.715, 6.238, 24.387], [8.263, 0.991, 24.752], [10.747, 6.24, 22.993], [10.746, 2.74, 22.995], [8.255, 2.505, 20.673], [3.01, 4.488, 24.763], [1.716, 2.738, 24.388], [9.422, 8.078, 21.179], [4.193, 1.252, 21.081], [6.973, 0.767, 21.289], [8.262, 4.49, 24.75], [6.97, 2.737, 24.382], [4.186, 7.739, 21.16], [9.633, 4.489, 23.28], [2.758, 2.568, 20.453], [5.208, 4.45, 19.249], [8.45, 9.833, 20.635], [0.569, 0.988, 24.808], [9.744, 2.957, 19.253], [5.477, 6.382, 15.267], [5.823, 0.987, 24.813], [4.131, 4.403, 21.075], [4.15, 6.188, 19.074], [1.716, 9.737, 24.388], [0.568, 4.489, 24.809], [2.969, 6.242, 22.806], [3.735, 2.992, 18.847], [10.54, 4.816, 19.547], [1.262, 6.757, 19.763], [2.512, 1.001, 17.207], [10.745, 9.738, 22.996], [8.422, 6.678, 16.178], [1.663, 1.324, 19.029], [5.494, 9.738, 23.0], [6.969, 6.237, 24.381], [3.01, 0.992, 24.764], [5.822, 7.987, 24.813], [1.586, 8.172, 15.349], [9.633, 0.989, 23.28], [6.33, 2.72, 19.832], [2.968, 2.743, 22.805], [8.22, 6.242, 22.795], [8.039, 6.595, 20.704], [5.385, -0.186, 19.053], [3.01, 7.99, 24.762], [4.382, 7.988, 23.29], [6.974, 8.304, 20.252], [1.188, 8.54, 18.765], [5.822, 4.488, 24.813], [8.262, 7.99, 24.75], [4.487, 1.447, 16.739], [4.948, 8.378, 19.413], [9.948, 1.188, 18.334], [0.568, 7.987, 24.81], [5.494, 2.738, 23.0], [2.628, 6.474, 15.211], [6.97, 9.737, 24.382], [9.633, 7.988, 23.28], [8.421, 7.46, 13.161], [8.186, 0.876, 19.154], [9.137, 6.379, 18.944], [5.494, 6.237, 22.998], [4.38, 4.488, 23.292], [2.968, 9.744, 22.806], [6.695, 5.343, 20.109], [7.094, 8.79, 15.149], [9.56, 3.928, 15.007], [5.524, 7.966, 15.845], [10.645, 4.851, 17.498], [1.718, 9.711, 16.835], [6.175, 2.726, 14.843], [1.631, 4.271, 14.153], [8.938, 1.524, 16.62], [0.923, 2.012, 16.553], [10.536, 6.671, 14.702], [3.06, 8.935, 18.969], [6.013, 3.981, 17.349], [9.971, 1.401, 13.979], [0.485, 7.566, 17.119], [5.776, 7.834, 17.594], [8.73, 7.92, 14.742], [2.733, 0.414, 13.246], [1.662, 4.288, 20.524], [5.151, 3.012, 16.137], [3.967, 8.732, 15.579], [9.897, 2.674, 11.608], [5.71, 8.856, 10.528], [2.755, 1.014, 14.853], [10.567, 5.027, 14.076], [9.742, 6.296, 17.256], [5.686, 1.086, 20.153], [2.037, 9.274, 13.695], [9.985, 2.288, 15.486]]}, "run_times": ["melt and quench of 2 cells with the learned potential PET-MAD, 64 runs (172 atoms): 2,213 to 8,244 s each on 4 vCPUs (AMD EPYC, Intel Xeon).", "r²SCAN relaxation, 128 runs (172 atoms): 115 to 1,035 s each on 16 vCPUs (AMD EPYC, Intel Xeon).", "HSE06 single point, 4 runs (172 atoms): 483 to 725 s each on 16 vCPUs (AMD EPYC, Intel Xeon)."]}